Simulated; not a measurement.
{"formula": "RhPt2Cu", "space_group": "I4/mmm", "property": "magnetic ground state among collinear orders", "method": {"name": "r²SCAN", "program": "dft", "known_error": "On metals with no moment on V to Ni or in an f shell in our tests, it told rightly whether a magnet has a net moment or is an antiferromagnet in 4 of 7, gave moments to 7 of 18 that have no magnetic order, and made weak magnets' moments several times too large. Its competing phases and elements may have used any of our builds. Put on one zero, their energies agreed within 0.13 meV per atom in nine of ten, but about one magnetic run in fifty ended in another state."}, "notes": ["The moments are spins alone, and a site's is that within a sphere whose radius is about 0.4 of its atom's shortest bond.", "The values with spin–orbit coupling rest on a further run, with no atom moved and the spins started along c. All the others leave it out.", "The polarisation is averaged over about 0.1 eV."], "caution": "Some of these results are doubtful; see the notes after them.", "values": {"magnetic_order": "ferromagnetic", "kind_of_order_is_decided_in_this_method": false, "net_moment_μB_per_formula_unit": 0.39, "magnetisation_T": 0.082, "site_moments_μB": {"Rh": 0.25, "Pt": 0.08}, "spin_polarisation_at_fermi_level_percent": 25, "with_spin_orbit": {"sizes_of_spin_moments_μB": {"Rh": 0.0}, "net_spin_moment_μB_per_formula_unit": 0.0}, "without_it_on_the_same_k_points": {"sizes_of_spin_moments_μB": {"Rh": 0.29}, "net_spin_moment_μB_per_formula_unit": 0.46}, "list_of_orders": [{"order": "parallel spins (0.4 μB on Rh)", "energy_meV_per_magnetic_atom": 0}, {"order": "no moments", "energy_meV_per_magnetic_atom": 3.1}]}, "structure": {"cell": {"a": 3.838, "c": 7.622}, "sites": [["Rh", "2a", 0, 0, 0], ["Pt", "4d", 0, 0.5, 0.25], ["Cu", "2b", 0, 0, 0.5]], "relaxed_in": "r²SCAN", "starting_structure": "a calculated one from the Alexandria database"}, "ground_state": {"method": "r²SCAN", "program": "dft", "energy_above_hull_meV_per_atom": 29}, "notes_on_the_results": {"notes": ["By their coarse meshes of k-points, the list's energies can be several meV off.", "The crystal lies 29 meV per atom above another structure of this formula, one from Alexandria in space group Cmmm.", "The magnetic order is undecided, since the lowest states are too close to rank with confidence. One of them has no moments, and the values are for another. DFT often gives a metal weak moments that the real one lacks, so this one's may not be real.", "This is the lowest state found from five collinear starts. The list's distances and energies, per Rh, are from rougher runs with fewer k-points, on the structure relaxed from parallel spins. With the two compared states relaxed and with the full k-points, the best other state lies 0.4 meV per Rh higher.", "Its states at the Fermi level have no value with spin–orbit coupling, since the ground state and the further runs with it and without it don't all have the same net moment, which may or may not be the coupling's doing.", "The moments vanish in a run with spin–orbit coupling, so the magnetic order that is given may exist only without it."]}}